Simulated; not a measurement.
{"title": "Dissociative adsorption, on bare TiN(100): CoCp₂ dissociates at its bond to Cp", "sort": "dissociative adsorption", "process": "Steps of this sort occur in chemical vapour and atomic layer deposition. These molecules and this surface are one of many combinations that were calculated for comparison, and need not be a working process.", "equation": "CoCp₂ → Co(C₅H₅)* + C₅H₅*", "notation": "A star marks what is bound to the surface. Cp is cyclopentadienyl.", "surface": "bare TiN(100)", "molecules": ["CoCp₂, bis(cyclopentadienyl)cobalt"], "series": [{"series": "on several surfaces: CoCp₂ dissociates at its bond to Cp", "what_changes": "the surface", "here": "bare TiN(100)"}, {"series": "on bare TiN(100): M(C₅H₅)₂ dissociates at its bond to Cp", "what_changes": "the central atom M", "here": "Co"}], "method": {"slab": "The slab was cut from the bulk crystal, with 4 atomic layers. The lowest 2 are held at the bulk's places. The cell has r²SCAN+rVV10's own lattice constants. For this record DFT relaxed all but the 52 held atoms of the slab's 104 (Ti₅₂N₅₂), in a periodic cell of 10.77 by 10.77 Å at 90° (1.16 nm²) that is 25 Å high.", "dft": "Plane-wave PAW DFT in our DFT code, with a cutoff of 510 eV (around which the plane waves fade out), a 3×3 mesh of k-points centred on Γ, Gaussian smearing of 0.2 eV and a dipole correction. Each gas is one molecule in a box, at the same cutoff. Structures were converged on r²SCAN+rVV10's own forces, to 0.03 eV/Å unless a doubt says otherwise, by our optimiser, in which a learned potential only chooses the next point. Each energy is then a single point with a search for lower electronic states, magnetic ones included. The values in rev-vdW-DF2 and RPBE are such single points on r²SCAN+rVV10's structures, and not those methods' own minima or saddles. RPBE has no dispersion term, so can put a state that dispersion binds, as it does a large adsorbed molecule, far too high.", "search": "Paths were searched with the potential PET-MAD (PET-MAD-S 1.6, learned from r²SCAN without spin), with D3(BJ) added. From 6 choices of reacting atoms it relaxed 212 poses with the bonds half made, tried to climb from 32 of them to saddles, and drove the bonds from 20 other starts, and found 29 paths, repeats included. The choices were of these sorts: with the molecule's Co brought to an N atom bonded to five Ti, and its C to a Ti atom bonded to five N; over one Ti atom; with the molecule's Co brought to a Ti atom bonded to five N, and its C to a Ti atom bonded to five N. A second learned potential made 173 further searches for saddles and relaxed 200 poses of the adsorbed gas. The path that is given began as the second potential's proposal. 5 of the lowest paths were then tried in DFT. The record gives one that runs downhill from the gas if there is one, and otherwise the lowest, preferring those without side reactions. Each saddle has a negative curvature in DFT, and was followed down on both sides. A lower path, or another reaction altogether, may exist. Any barrier between the gas and the path's start wasn't searched for in DFT.", "zero_point_terms": "They are harmonic, from the vibrations of 17 atoms at and around the reacting bonds, with all the others held. Each is for r²SCAN+rVV10's own states, and needn't suit a method whose value is between others. None is given for a value whose free molecule isn't wholly among those atoms.", "warnings": "The optimiser's points go through the program's interface for dynamics, which can warn of a trajectory's energy whenever the search jumps to an unrelated structure. A real change of electronic state at a given structure shows against its single point, and is then listed as a doubt."}, "known_errors": ["This sort of step missed our check against measurements. Against 10 barriers from the gas to the dissociation of H₂, CH₄ and NH₃ on elemental metals, derived from experiments, r²SCAN+rVV10 was off by 0.34 eV on average (55% of their mean size), and too low in 9. Of 24 differences over 0.3 eV between those cases, r²SCAN+rVV10 had the right sign in 24, and was off by 0.26 eV (35%) on average. Most of the references are for a rigid face, where ours relaxes. That of H₂ on Ru is on the way in from the gas, where ours is a later saddle. No precursor was checked.", "In 97 random steps of this kind, searched with one potential, a second search with twice the tries found a path more than 0.1 eV lower, or one with no barrier, in 16, where barriers averaged 0.9 eV. Three slower ones hadn't ended, and neither search can find a mechanism that wasn't among its routes.", "On our structures, mostly of non-metals, VASP's single points repeated 133 of r²SCAN+rVV10's barriers to 0.008 eV on average (1% of their mean size), and 159 reaction energies to 0.012 eV (1%). A finer k-mesh moved such values by under 0.01 eV on average (under 1%), and by 0.17 eV at most.", "Reactions weren't tested so.", "Energies are electronic ones, extrapolated to no smearing, with no zero-point, thermal or entropy terms and no spin–orbit coupling. They hold for this slab and coverage, and the slab's size wasn't varied for this case."], "doubts": ["Some of these results are doubtful; see the notes after them."], "reacting_bonds": {"site_and_mechanism": "over one Ti atom (as the search began, since a pair that it drew together doesn't meet on the path)", "bonds_to_break": ["Co105–C116", "Co105–C117", "Co105–C118", "Co105–C119", "Co105–C120"], "pairs_that_the_search_drew_together": ["Co105–Ti82", "C116–Ti82"]}, "outcome": "Two saddles were found on the path.", "values": [{"quantity": "barrier", "definition": "The energy of saddle 1 less that of the path's start. It's the path's largest rise from a minimum to a later saddle. In RPBE, another of the path's saddles or minima gives a larger value, which is the one given.", "eV": {"r²SCAN+rVV10": 0.59, "rev-vdW-DF2": 0.86, "RPBE": 1.12}, "agreement": "The slab's 2 methods with dispersion span 0.27 eV, or 46% of r²SCAN+rVV10's value.", "zero_point_term_to_add_eV": {"r²SCAN+rVV10": -0.04}}, {"quantity": "saddle's energy from the gas", "definition": "The energy of saddle 1 less that of the reactants apart. It's negative where the saddle lies below the gas's level. In RPBE, another of the path's saddles or minima gives a larger value, which is the one given.", "eV": {"rev-vdW-DF2": 0.07, "RPBE": 1.4}}, {"quantity": "reverse barrier", "definition": "The energy of saddle 1 less that of the path's end. It's the largest such rise on the way back from the path's end. In RPBE, another of the path's saddles or minima gives a larger value, which is the one given.", "eV": {"r²SCAN+rVV10": 1.58, "rev-vdW-DF2": 1.9, "RPBE": 1.3}, "agreement": "The slab's 2 methods with dispersion span 0.32 eV, or 20% of r²SCAN+rVV10's value.", "zero_point_term_to_add_eV": {"r²SCAN+rVV10": -0.06}}, {"quantity": "largest rise", "definition": "Each method's own largest rise from one state to a later one, between the reactants and the products, among the states that it calculated. In r²SCAN+rVV10 it's from the path's start to saddle 1.", "eV": {"r²SCAN+rVV10": 0.59, "rev-vdW-DF2": 0.86, "RPBE": 1.4}, "agreement": "The slab's 2 methods with dispersion span 0.27 eV, or 46% of r²SCAN+rVV10's value.", "zero_point_term_to_add_eV": {"r²SCAN+rVV10": -0.04}}, {"quantity": "adsorption energy", "definition": "The energy of the path's start less that of the reactants apart. It's negative where the gas binds, before it reacts. Only places near the reacting sites were searched.", "eV": {"r²SCAN+rVV10": -0.98, "rev-vdW-DF2": -0.79, "RPBE": 0.28}, "agreement": "The slab's 2 methods with dispersion agree on the sign, and span 0.19 eV, or 19% of r²SCAN+rVV10's value. RPBE, without dispersion, has the opposite sign to r²SCAN+rVV10."}, {"quantity": "reaction energy", "definition": "The energy of the path's end less that of the reactants apart. It's negative where the step releases energy. The product is the minimum in which this path ends, and may not be the lowest.", "eV": {"r²SCAN+rVV10": -1.97, "rev-vdW-DF2": -1.82, "RPBE": 0.1}, "agreement": "The slab's 2 methods with dispersion agree on the sign, and span 0.15 eV, or 8% of r²SCAN+rVV10's value. RPBE, without dispersion, has the opposite sign to r²SCAN+rVV10."}, {"quantity": "reaction energy to the lowest product found", "definition": "The same equation's energy, to the lowest product of a separate search over sites and conformers, which a learned potential proposed and DFT relaxed. No path to that product was calculated. This case's series take this value. Its route or site, before it relaxed: with the molecule's Co brought to a Ti atom bonded to five N, and its C to a Ti atom bonded to five N. In it Ti82 is bonded to N69, N95, N94, N104 and N103; Ti86 is bonded to N73, N93, N94, N99 and N95; Co105 is bonded to N103, C107, C106, C108, C109 and C110; C116 is bonded to H121, C117 and C120; C117 is bonded to H122, C118 and C116; C118 is bonded to H123, C117 and C119; C119 is bonded to H124, C118 and C120; C120 is bonded to H125, C119, C116 and Ti80.", "eV": {"r²SCAN+rVV10": -2.7, "rev-vdW-DF2": -2.64, "RPBE": -0.75}, "agreement": "The slab's 2 methods with dispersion agree on the sign, and span 0.06 eV, or 2% of r²SCAN+rVV10's value. RPBE, without dispersion, has the same sign as r²SCAN+rVV10."}], "rate_constants": {"about": "log₁₀ of rates in s⁻¹ over one saddle at one site, by harmonic transition-state theory. Each takes its method's energies, and r²SCAN+rVV10's quantum vibrations of the atoms that the zero-point terms cover, with those under 50 cm⁻¹ raised to that. The spread is that of the methods with dispersion. It isn't the whole error, since tunnelling, other paths, anharmonic motion and the other atoms' entropy are left out. None is given where a barrier is too low for the theory, or from a molecule that the method binds by under 3kT. They haven't been checked against measurements, and aren't rates of growth or etching.", "tables": [{"of": "From the path's start over saddle 1. The molecule can desorb instead, so this doesn't rank gases by how readily they react. In RPBE another saddle or minimum gives a larger rise, so there the step is probably slower.", "rates": [{"celsius": 100, "log10_per_second": {"r²SCAN+rVV10": 5.2, "rev-vdW-DF2": 1.5, "RPBE": null}, "spread_in_decades": 3.7}, {"celsius": 200, "log10_per_second": {"r²SCAN+rVV10": 6.8, "rev-vdW-DF2": 3.9, "RPBE": null}, "spread_in_decades": 2.9}, {"celsius": 300, "log10_per_second": {"r²SCAN+rVV10": 7.9, "rev-vdW-DF2": 5.5, "RPBE": null}, "spread_in_decades": 2.4}, {"celsius": 400, "log10_per_second": {"r²SCAN+rVV10": 8.6, "rev-vdW-DF2": 6.6, "RPBE": null}, "spread_in_decades": 2.0}]}, {"of": "Backwards from the path's end over saddle 1. In RPBE another saddle or minimum gives a larger rise, so there the step is probably slower.", "rates": [{"celsius": 100, "log10_per_second": {"r²SCAN+rVV10": -7.9, "rev-vdW-DF2": -12.1, "RPBE": -2.9}, "spread_in_decades": 4.2}, {"celsius": 200, "log10_per_second": {"r²SCAN+rVV10": -3.5, "rev-vdW-DF2": -6.8, "RPBE": 0.5}, "spread_in_decades": 3.3}, {"celsius": 300, "log10_per_second": {"r²SCAN+rVV10": -0.6, "rev-vdW-DF2": -3.4, "RPBE": 2.6}, "spread_in_decades": 2.8}, {"celsius": 400, "log10_per_second": {"r²SCAN+rVV10": 1.4, "rev-vdW-DF2": -0.9, "RPBE": 4.2}, "spread_in_decades": 2.3}]}]}, "notes": ["rev-vdW-DF2's values are less sure, since the program warned of the path's start, saddle 1 and saddle 2 (density in vacuum).", "In rev-vdW-DF2 the atoms' moments differ much from r²SCAN+rVV10's in the path's end.", "RPBE's values are less sure, since the program warned of the path's start, saddle 1 and saddle 2 (density in vacuum).", "In RPBE the atoms' moments differ much from r²SCAN+rVV10's in the path's end."], "states": {"about": "All of these are r²SCAN+rVV10's, unless a key names another method. An atom's number is its place in the cell, and a bonded neighbour is any atom within about 1.3 times the sum of the covalent radii, which at a saddle can be a mere contact. Energies count from the surface before the step, with any arriving gas far away. An imaginary wavenumber is from DFT's curvature along a direction that the optimiser's model gave, so its size is a lower limit. Atoms' moments are Hirshfeld's. Where a molecule has no bound empty level, its LUMO is a state of its box. A d band's centre is taken from 10 eV below the Fermi level to 5 eV above. The dipole is the whole cell's, and is positive where its positive end is on top.", "in_order": [{"state": "the surface before the step", "is": "a minimum", "bonded_neighbours_Å": {"Ti82": "N69 2.00, N104 2.12, N95 2.12, N103 2.12, N94 2.12"}, "bader_charges_e": {"Ti82": 1.84}, "work_function_eV": 2.79, "d_band_centres_from_the_fermi_level_eV": {"Ti82": 0.6}, "dipole_e_Å": -0.14}, {"state": "the arriving gas", "is": "a molecule of CoC₁₀H₁₀", "lengths_Å": {"Co105–C116": 2.09, "Co105–C117": 2.07, "Co105–C118": 2.12, "Co105–C119": 2.06, "Co105–C120": 2.11}, "bonded_neighbours_Å": {"Co105": "10 C at 2.06 to 2.12", "C116": "H121 1.08, C120 1.41, C117 1.44, Co105 2.09", "C117": "H122 1.08, C118 1.41, C116 1.44, Co105 2.07", "C118": "H123 1.08, C117 1.41, C119 1.43, Co105 2.12", "C119": "H124 1.08, C118 1.43, C120 1.43, Co105 2.06", "C120": "H125 1.08, C116 1.41, C119 1.43, Co105 2.11"}, "bader_charges_e": {"Co105": 0.79, "C116": -0.12, "C117": -0.13, "C118": -0.1, "C119": -0.14, "C120": -0.1}, "moments_muB": {"molecule": 1.0, "Co105": 0.81}, "homo_lumo_gap_eV": {"r²SCAN+rVV10": 0.87}}, {"state": "the path's start", "is": "a minimum", "energy_eV": -0.98, "lengths_Å": {"Co105–C116": 2.1, "Co105–C117": 2.1, "Co105–C118": 2.1, "Co105–C119": 2.16, "Co105–C120": 2.11, "Co105–Ti82": 5.03, "C116–Ti82": 3.41}, "bonded_neighbours_Å": {"Ti82": "N69 2.01, N104 2.11, N103 2.12, N95 2.12, N94 2.13", "Co105": "10 C at 2.10 to 2.16", "C116": "H121 1.08, C117 1.42, C120 1.43, Co105 2.10", "C117": "H122 1.08, C116 1.42, C118 1.43, Co105 2.10", "C118": "H123 1.08, C119 1.43, C117 1.43, Co105 2.10", "C119": "H124 1.08, C118 1.43, C120 1.43, Co105 2.16", "C120": "H125 1.08, C116 1.43, C119 1.43, Co105 2.11"}, "bader_charges_e": {"Ti82": 1.85, "Co105": 0.77, "C116": -0.15, "C117": -0.14, "C118": -0.16, "C119": -0.19, "C120": -0.17, "sum over the atoms from the gas": -0.26}, "moments_muB": {"cell": 1.59, "Ti82": 0.04, "Co105": 1.18, "C116": 0.0, "C117": 0.0, "C118": -0.01, "C119": 0.03, "C120": -0.01}, "work_function_eV": 3.2, "dipole_e_Å": -0.42}, {"state": "saddle 1", "is": "a saddle", "lengths_Å": {"Co105–C116": 3.1, "Co105–C117": 3.63, "Co105–C118": 3.21, "Co105–C119": 2.21, "Co105–C120": 2.11, "Co105–Ti82": 4.25, "C116–Ti82": 3.2}, "imaginary_wavenumber_per_cm": 86, "bonded_neighbours_Å": {"Ti82": "N69 2.05, N104 2.10, N103 2.12, N95 2.13, N94 2.14, C120 2.53", "Co105": "C107 2.07, C106 2.10, C108 2.11, C120 2.11, C109 2.18, C110 2.19, C119 2.21", "C116": "H121 1.08, C117 1.40, C120 1.42", "C117": "H122 1.08, C116 1.40, C118 1.40", "C118": "H123 1.08, C117 1.40, C119 1.42", "C119": "H124 1.09, C118 1.42, C120 1.46, Co105 2.21, Ti83 2.59", "C120": "H125 1.10, C116 1.42, C119 1.46, Co105 2.11, Ti82 2.53"}, "bader_charges_e": {"Ti82": 1.87, "Co105": 0.71, "C116": -0.09, "C117": -0.07, "C118": -0.08, "C119": -0.27, "C120": -0.31, "sum over the atoms from the gas": -0.64}, "moments_muB": {"cell": 1.99, "Ti82": -0.02, "Co105": 1.8, "C116": 0.05, "C117": 0.0, "C118": 0.05, "C119": -0.01, "C120": 0.0}, "work_function_eV": 3.56, "dipole_e_Å": -0.65, "other_bonds_since_the_reactants": "Ti83–C119 formed"}, {"state": "intermediate 1", "is": "a minimum", "energy_eV": -0.44, "lengths_Å": {"Co105–C116": 3.21, "Co105–C117": 3.86, "Co105–C118": 3.44, "Co105–C119": 2.31, "Co105–C120": 2.08, "Co105–Ti82": 4.08, "C116–Ti82": 3.18}, "other_bonds_since_the_reactants": "Ti82–C120 and Ti83–C119 formed"}, {"state": "saddle 2", "is": "a saddle", "energy_eV": -0.43, "lengths_Å": {"Co105–C116": 3.3, "Co105–C117": 3.94, "Co105–C118": 3.47, "Co105–C119": 2.29, "Co105–C120": 2.11, "Co105–Ti82": 3.93, "C116–Ti82": 3.19}, "imaginary_wavenumber_per_cm": 23, "bonded_neighbours_Å": {"Ti82": "N69 2.05, N104 2.10, N103 2.11, N95 2.14, N94 2.14, C120 2.53", "Co105": "C107 2.11, C109 2.11, C120 2.11, C108 2.11, C106 2.13, C110 2.13, C119 2.29", "C116": "H121 1.08, C117 1.40, C120 1.42", "C117": "H122 1.08, C116 1.40, C118 1.41", "C118": "H123 1.08, C117 1.41, C119 1.41", "C119": "H124 1.09, C118 1.41, C120 1.45, Co105 2.29, Ti83 2.60", "C120": "H125 1.12, C116 1.42, C119 1.45, Co105 2.11, Ti82 2.53"}, "bader_charges_e": {"Ti82": 1.86, "Co105": 0.68, "C116": -0.07, "C117": -0.06, "C118": -0.07, "C119": -0.26, "C120": -0.32, "sum over the atoms from the gas": -0.65}, "moments_muB": {"cell": 1.95, "Ti82": 0.0, "Co105": 1.73, "C116": 0.04, "C117": -0.01, "C118": 0.04, "C119": 0.01, "C120": 0.02}, "work_function_eV": 3.53, "dipole_e_Å": -0.63, "other_bonds_since_the_reactants": "Ti83–C119 formed"}, {"state": "the path's end", "is": "a minimum", "energy_eV": -1.97, "lengths_Å": {"Co105–C116": 4.95, "Co105–C117": 5.62, "Co105–C118": 4.96, "Co105–C119": 3.63, "Co105–C120": 3.63, "Co105–Ti82": 3.02, "C116–Ti82": 3.87}, "bonded_neighbours_Å": {"Ti82": "N69 2.04, N103 2.07, N104 2.11, N94 2.14, N95 2.15", "Co105": "N95 1.80, C110 2.09, C109 2.09, C106 2.12, C108 2.12, C107 2.14", "C116": "H121 1.08, C117 1.41, C120 1.43, Ti91 2.60", "C117": "H122 1.08, C116 1.41, C118 1.41", "C118": "H123 1.08, C117 1.41, C119 1.43, Ti79 2.59", "C119": "H124 1.08, C120 1.39, C118 1.43", "C120": "H125 1.08, C119 1.39, C116 1.43"}, "bader_charges_e": {"Ti82": 1.84, "Co105": 0.35, "C116": -0.21, "C117": -0.07, "C118": -0.21, "C119": -0.08, "C120": -0.08, "sum over the atoms from the gas": -0.78}, "moments_muB": {"cell": 0.81, "Ti82": -0.12, "Co105": 1.14, "C116": 0.0, "C117": 0.0, "C118": 0.0, "C119": 0.0, "C120": 0.0}, "work_function_eV": 3.59, "dipole_e_Å": -0.67, "other_bonds_since_the_reactants": "Ti79–C118, Ti91–C116 and N95–Co105 formed"}]}, "structures": {"about": "Positions in Å of the reacting groups and the atoms that hold them, with the vacuum along +z. The slab is periodic in its plane, so two bonded atoms may be printed a cell apart. The minima and saddles are r²SCAN+rVV10's.", "the path's start": "N69 9.94 4.14 10.25; Ti79 9.11 8.28 12.26; Ti82 9.94 4.15 12.26; Ti83 11.58 6.62 12.28; Ti91 7.47 5.80 12.25; N94 10.36 2.07 12.40; N95 12.02 4.55 12.38; N103 7.87 3.72 12.39; N104 9.52 6.22 12.28; Co105 9.82 6.23 16.83; C106 8.98 5.48 18.64; C107 8.95 6.90 18.66; C108 10.30 7.37 18.53; C109 11.16 6.24 18.48; C110 10.35 5.08 18.51; H111 8.13 4.83 18.70; H112 8.07 7.51 18.73; H113 10.60 8.40 18.51; H114 12.24 6.27 18.39; H115 10.70 4.06 18.47; C116 8.76 5.48 15.17; C117 8.67 6.90 15.20; C118 9.99 7.43 15.12; C119 10.91 6.34 14.98; C120 10.14 5.13 15.06; H121 7.94 4.78 15.26; H122 7.76 7.48 15.30; H123 10.26 8.48 15.15; H124 11.99 6.41 15.00; H125 10.55 4.13 15.08", "saddle 1": "N69 9.94 4.14 10.24; Ti79 9.12 8.27 12.26; Ti82 9.93 4.17 12.29; Ti83 11.58 6.62 12.29; Ti91 7.47 5.80 12.26; N94 10.36 2.07 12.39; N95 12.03 4.54 12.31; N103 7.86 3.72 12.37; N104 9.51 6.23 12.26; Co105 11.77 4.41 16.12; C106 12.49 2.60 16.91; C107 12.79 3.70 17.77; C108 13.65 4.59 17.06; C109 13.88 4.03 15.77; C110 13.18 2.79 15.68; H111 11.87 1.75 17.17; H112 12.45 3.82 18.79; H113 14.08 5.50 17.44; H114 14.53 4.45 15.01; H115 13.22 2.09 14.86; C116 8.93 5.20 15.15; C117 8.95 6.58 15.41; C118 10.24 7.07 15.18; C119 11.07 6.00 14.76; C120 10.23 4.81 14.72; H121 8.10 4.53 15.29; H122 8.11 7.16 15.77; H123 10.58 8.09 15.33; H124 12.13 6.07 14.51; H125 10.54 3.79 14.47", "saddle 2": "N69 9.94 4.14 10.24; Ti79 9.11 8.28 12.25; Ti82 9.93 4.17 12.29; Ti83 11.57 6.62 12.30; Ti91 7.46 5.80 12.26; N94 10.35 2.07 12.39; N95 12.03 4.55 12.31; N103 7.86 3.72 12.37; N104 9.51 6.23 12.27; Co105 12.02 3.98 15.61; C106 12.31 2.08 16.53; C107 12.58 3.12 17.45; C108 13.65 3.91 16.95; C109 14.04 3.37 15.69; C110 13.21 2.22 15.43; H111 11.56 1.31 16.64; H112 12.05 3.28 18.38; H113 14.10 4.76 17.44; H114 14.84 3.72 15.07; H115 13.34 1.51 14.62; C116 8.98 5.16 15.17; C117 9.03 6.54 15.43; C118 10.35 6.99 15.21; C119 11.12 5.90 14.75; C120 10.25 4.74 14.73; H121 8.12 4.52 15.31; H122 8.21 7.15 15.77; H123 10.71 8.00 15.36; H124 12.20 5.93 14.58; H125 10.52 3.68 14.49", "the path's end": "N69 9.94 4.14 10.27; Ti79 9.10 8.27 12.35; Ti82 9.90 4.15 12.31; Ti83 11.58 6.67 12.31; Ti91 7.46 5.82 12.35; N94 10.35 2.05 12.38; N95 12.00 4.56 12.32; N103 7.87 3.72 12.38; N104 9.52 6.22 12.29; Co105 12.33 4.35 14.08; C106 11.99 3.22 15.83; C107 12.00 4.59 16.18; C108 13.26 5.13 15.81; C109 14.05 4.09 15.24; C110 13.25 2.89 15.25; H111 11.17 2.53 15.98; H112 11.19 5.13 16.64; H113 13.58 6.15 15.95; H114 15.08 4.17 14.93; H115 13.58 1.91 14.95; C116 7.74 6.01 14.92; C117 7.69 7.42 14.87; C118 9.00 7.93 14.92; C119 9.87 6.81 15.12; C120 9.11 5.65 15.12; H121 6.89 5.35 15.07; H122 6.78 8.01 14.85; H123 9.26 8.97 15.06; H124 10.95 6.88 15.24; H125 9.48 4.64 15.24"}, "notes_on_the_results": {"doubts": ["The program warned of the electronic state or energy of the path's start (density in vacuum).", "The program warned of the electronic state or energy of saddle 1 (density in vacuum).", "The program warned of the electronic state or energy of intermediate 1 (density in vacuum).", "The program warned of the electronic state or energy of saddle 2 (density in vacuum)."]}, "run_times": ["search for the step's paths with the learned potential PET-MAD and D3(BJ) (125 atoms): 8,479 s on 16 vCPUs (AMD EPYC).", "first guesses at the step's saddles with the learned potential PET-MAD and D3(BJ) (125 atoms): 375 s on 16 vCPUs (Intel Xeon).", "searches for saddles and their ends with a learned potential, and not DFT, 3 runs (125 atoms): 47 to 508 s each on one shared H100.", "turning groups about their bonds, with no energies: 3 s on 4 vCPUs (AMD EPYC).", "relaxations with a learned potential, and not DFT, 2 runs (125 atoms): 35 to 71 s each on one shared H100.", "checks of the proposed structures with the learned potential PET-MAD and D3(BJ), 2 runs (125 atoms): 15 to 232 s each on 8 vCPUs (AMD EPYC, Intel Xeon).", "r²SCAN+rVV10 relaxation in our DFT code, with the learned potential PET-MAD choosing the steps (104 atoms): 171 s on 16 vCPUs (AMD EPYC).", "r²SCAN+rVV10 single point in our DFT code, with a search for lower electronic states (104 atoms): 839 s on 16 vCPUs (AMD EPYC).", "r²SCAN+rVV10 relaxation of a molecule in our DFT code, with the learned potential PET-MAD choosing the steps (21 atoms): 68 s on 16 vCPUs (AMD EPYC).", "r²SCAN+rVV10 single point of a molecule in our DFT code, with a search for lower electronic states (21 atoms): 27 s on 16 vCPUs (AMD EPYC).", "r²SCAN+rVV10 search for saddles and their ends in our DFT code, with the learned potential PET-MAD choosing the steps (125 atoms): 35,075 s on 32 vCPUs (AMD EPYC).", "r²SCAN+rVV10 single point in our DFT code, with a search for lower electronic states, 13 runs (125 atoms): 245 to 1,357 s each on 32 vCPUs (AMD EPYC, Intel Xeon).", "r²SCAN+rVV10 relaxation in our DFT code, with the learned potential PET-MAD choosing the steps, 8 runs (125 atoms): 521 to 2,234 s each on 32 vCPUs (AMD EPYC, Intel Xeon).", "search for the lowest product with the learned potential PET-MAD and D3(BJ) (125 atoms): 825 s on 16 vCPUs (AMD EPYC).", "rev-vdW-DF2 single point in our DFT code, with a search for lower electronic states, 2 runs (104 to 125 atoms): 604 to 668 s each on 16 vCPUs (AMD EPYC, Intel Xeon).", "RPBE single point in our DFT code, with a search for lower electronic states, 2 runs (104 to 125 atoms): 472 to 690 s each on 16 vCPUs (AMD EPYC, Intel Xeon).", "rev-vdW-DF2 single point of a molecule in our DFT code, with a search for lower electronic states (21 atoms): 26 s on 16 vCPUs (AMD EPYC).", "RPBE single point of a molecule in our DFT code, with a search for lower electronic states (21 atoms): 19 s on 16 vCPUs (AMD EPYC).", "rev-vdW-DF2 single points on 4 structures in our DFT code, with a search for lower electronic states (125 atoms): 1,196 s on 32 vCPUs (Intel Xeon).", "RPBE single points on 4 structures in our DFT code, with a search for lower electronic states (125 atoms): 804 s on 32 vCPUs (AMD EPYC).", "r²SCAN+rVV10 force constants by finite differences in our DFT code, 4 runs (125 atoms): 3,863 to 11,390 s each on 32 vCPUs (AMD EPYC, Intel Xeon).", "r²SCAN+rVV10 force constants by finite differences in our DFT code, 2 runs (21 to 104 atoms): 496 to 1,630 s each on 16 vCPUs (AMD EPYC)."]}